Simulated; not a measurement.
{"formula": "PtSn2Bi2Se2", "space_group": "C2/m", "property": "one free layer's structure and bands, and the energy to peel it off the crystal", "method": {"name": "r²SCAN+rVV10", "program": "dft", "known_error": "In our tests its exfoliation energies lay within the wide scatter of measurements for three crystals and 35% under the one measurement for a fourth, and of gapless layers only graphene has been compared, whose work function it put 0.3 eV too low."}, "notes": ["The layer's values leave out spin–orbit coupling.", "The layer was relaxed with about 14 Å of vacuum between its images, keeping its symmetry, and wasn't tested for distortions or unstable vibrations. Its cell is converged to about 0.3% by its stress, with any steps made between relaxations in fixed cells.", "The space group and the ground state are the bulk crystal's, as are the sizes of the errors in the later notes, though their warnings about the method hold for the layer too."], "caution": "Some of these results are doubtful; see the notes after them.", "structure": {"free_layer": {"layer_group_in_its_standard_setting": "c2/m11", "cell": {"a": 3.968, "b": 6.469, "gamma": 107.86}, "columns": ["element", "x", "y", "height_Å"], "atoms": [["Pt", 0.0, 0.0, 0.0], ["Sn", 0.1921, 0.3842, -1.239], ["Sn", 0.8079, 0.6158, 1.239], ["Bi", 0.4589, 0.9178, -1.838], ["Bi", 0.5411, 0.0822, 1.838], ["Se", 0.6683, 0.3366, -3.063], ["Se", 0.3317, 0.6634, 3.063]], "relaxed_in": "r²SCAN+rVV10"}, "bulk_crystal": {"cell": {"a": 12.469, "b": 4.005, "c": 9.196, "beta": 124.51}, "sites": [["Pt", "2a", 0, 0, 0], ["Sn", "4i", 0.257, 0, 0.1547], ["Bi", "4i", 0.4508, 0, 0.7642], ["Se", "4i", 0.1704, 0, 0.6041]], "relaxed_in": "r²SCAN+rVV10", "starting_structure": "a calculated one from the Alexandria database"}}, "values": {"exfoliation_energy_meV_per_Å2": 31.5, "exfoliation_energy_meV_per_atom": 112, "layer_band_gap_eV": 0.0, "layer_states_at_fermi_level_per_eV_per_atom": 0.37, "layer_work_function_eV": 4.83, "layer_magnetic_order": "none", "layer_thickness_between_outermost_nuclei_Å": 6.13, "layer_strain_when_freed_percent": {"least": -1.2, "greatest": -0.9}, "layer_spacing_in_the_crystal_Å": 7.58, "shortest_contact_between_layers_Å": 3.46}, "ground_state": {"method": "r²SCAN+rVV10", "program": "dft", "energy_above_hull_meV_per_atom": 112, "magnetic_order": "none"}, "notes_on_the_results": {"notes": ["The shortest contact between the crystal's layers is Bi–Se, which may be partly a chemical bond, unlike those in the van der Waals crystals of our tests.", "The remaining notes are on the crystal's structure and ground state.", "Spin–orbit coupling takes the ground state's density of states at the Fermi level from 0.42 to 0.56 per eV per atom."]}, "run_times": {"this_property": ["r²SCAN+rVV10 single point, 13 runs (7 atoms): from 8 s (196 k-points, cell with vacuum) to 2.8 min (1,764 k-points) on 16 vCPUs, summing to 11 min.", "r²SCAN+rVV10 relaxation in a fixed cell, 4 runs (7 atoms, 196 k-points, cell with vacuum): from 14 s (5 steps) to 21 s (8 steps) on 16 vCPUs (AMD EPYC), summing to 70 s.", "r²SCAN+rVV10 single point with band energies (7 atoms, 196 k-points, bands at 125 k-points, cell with vacuum): 13 s on 16 vCPUs (AMD EPYC).", "Together these used 3.3 vCPU-hours."]}}